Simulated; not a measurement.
{"formula": "Pd12Pt3Ag", "space_group": "P4/mmm", "property": "magnetocrystalline anisotropy and orbital moments", "method": {"name": "r²SCAN with spin–orbit coupling, in the projected form, by second variation, summed by tetrahedra, without the spins' canting", "program": "dft", "known_error": "On 20 ferromagnetic metals in our tests, given their measured structures and orders, it had the measured easy direction for 16 and the anisotropy constant within a factor of two for 10, but another order can reverse its sign. r²SCAN has no unique form for spins that can tilt. On 60 random magnets with small cells, in the DFT code but with smearing, older PAW data and coarser k-meshes, the spin–orbit part in its multicollinear form, which we trust less, differed from the projected form's by a median of 21%, and had the other sign for 6."}, "notes": ["The anisotropy is for 0 K, and includes the dipolar energy. We haven't tested the orbital moments against measurements.", "An element's sites are numbered as they come in the structure.", "The remaining notes are on the crystal's structure and ground state.", "The magnetic orders were compared without spin–orbit coupling, which is strong on Pt, and can change which is lowest."], "caution": "Some of these results are doubtful; see the notes after them.", "values": {"anisotropy_constant_MJ_per_m3": -0.14, "anisotropy_energy_meV_per_magnetic_atom": -0.014, "easy_plane_at_right_angles_to": "c", "direction_is_clear_of_the_k_point_error": false, "spin_magnetisation_T": 0.24, "orbital_moments_μB": {"spins along c": {"Pd1": -0.002, "Pd2": 0.022, "Pd3": 0.001, "Pd4": 0.028, "Pd5": 0.03, "Pt1": 0.171, "Pt2": 0.151}, "spins along a": {"Pd1": 0.028, "Pd2": 0.037, "Pd3": 0.023, "Pd4": 0.01, "Pd5": 0.021, "Pt1": 0.149, "Pt2": 0.191}}}, "structure": {"cell": {"a": 3.923, "c": 15.728}, "sites": [["Pd", "1a", 0, 0, 0], ["Pd", "1b", 0, 0, 0.5], ["Pd", "2g", 0, 0, 0.2488], ["Pd", "4i", 0, 0.5, 0.1245], ["Pd", "4i", 0, 0.5, 0.3725], ["Pt", "1c", 0.5, 0.5, 0], ["Pt", "2h", 0.5, 0.5, 0.2478], ["Ag", "1d", 0.5, 0.5, 0.5]], "relaxed_in": "r²SCAN", "starting_structure": "a calculated one from the Alexandria database"}, "ground_state": {"method": "r²SCAN", "program": "dft", "energy_above_hull_meV_per_atom": 13, "magnetic_order": "ferromagnetic", "kind_of_order_is_decided_in_this_method": false}, "notes_on_the_results": {"notes": ["Spin–orbit coupling is added to the collinear state by second variation. In r²SCAN the spin moments within atomic spheres are Pd1 0.36, Pd2 0.27, Pd3 0.32, Pd4 0.38, Pd5 0.32, Pt1 0.41, Pt2 0.41 μB. The magnetic atoms are taken to be those of Pd1, Pd2, Pd3, Pd4, Pd5, Pt1 and Pt2.", "The spins come out lying in the plane at right angles to c. Along c they cost 0.0144 meV per magnetic atom more, so K = −0.143 MJ/m³, to within about 0.106 from the k-points and how they are summed. Within the plane, a is easier than [110] by 0.0239 meV per magnetic atom. K is too near its error, so which direction is easier isn't settled.", "In meV per magnetic atom, the energy along a less that along c is made of +0.0024 from spin–orbit coupling in second variation with smearing, −0.0166 from removing the smearing and −0.0001 from the dipolar fields between the atoms (without a sample's shape). Half the change in each element's spin–orbit energy is Pd −0.0665, Pt +0.0845, Ag −0.0009. That splits what two elements cause together equally between them, and would add up to the first part if second order were exact. The shares leave out what removing the smearing adds, so they are at best a rough guide to which element causes the anisotropy.", "Orbital moments are means over a site's atoms, projected on orthogonalised (Löwdin) atomic orbitals, in second variation, and positive where parallel to the atom's spin.", "The anisotropy field 2|K|/M would be 1.48 T, but no field, magnetic hardness or energy product is given as a value, since K's sign isn't settled.", "The elements' parts nearly cancel, so second variation may be far off a self-consistent result.", "The dipolar part is summed over the spin density of the run without spin–orbit coupling. It leaves out each atom's field on itself, taking an atom to be all the points that lie nearest to it.", "In its projected form, r²SCAN sees the spin density only along the direction that is being tested, so a tilt of the spins away from that direction has no exchange field. Symmetry lets the spins cant when they lie along some of these directions. The projected form leaves out the energy of that canting, which can exceed the whole anisotropy, and reverse its sign.", "By the DFT code's own check, second variation's spin–orbit part may be off even in sign, through terms of higher order in the coupling or too coarse a k-mesh.", "The finest k-mesh has 5,400 points. The directions' energies are summed on it by tetrahedra, which have no smearing but converge more slowly with the k-mesh. The density, the spin and orbital moments and the elements' shares have a Gaussian smearing of 0.1 eV. The PAW data and the cutoff, of 627 eV, are the defaults of the DFT code.", "The remaining notes are on the crystal's structure and ground state.", "The magnetic order is undecided, since the lowest states are too close to rank with confidence. DFT often gives a metal weak moments that the real one lacks, so this one's may not be real.", "Spin–orbit coupling takes the ground state's largest spin moment from 0.44 to 0.30 μB."]}, "run_times": {"this_property": ["r²SCAN single point (16 atoms, 200 k-points, spin-polarised): 26 s on 8 vCPUs (Intel Xeon).", "NumPy and SciPy, dipolar sum over the spin density: 6 s on 8 vCPUs (Intel Xeon).", "r²SCAN single point with force-theorem magnetic anisotropy, continued from the converged state, 2 runs (16 atoms, 200 k-points, spin-polarised): 4.3 min (1,600-point k-mesh for the non-self-consistent bands) and 11 min (5,400-point k-mesh for the non-self-consistent bands) on 8 vCPUs (Intel Xeon).", "Together these used 2.1 vCPU-hours."]}}